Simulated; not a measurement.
{"formula": "Ca5Ga", "space_group": "P4/mmm", "property": "optical response and colour of a metal", "method": {"name": "r²SCAN", "program": "dft", "known_error": "In our tests on 21 metals, its reflectance near 633 nm missed the measured one by 4 percentage points in the median, but by 19 to 28 in copper, TiN and AuAl₂, and in an earlier test by 38 in VN."}, "notes": ["The spectrum is that of independent particles, without local fields or spin–orbit coupling. The free electrons' damping isn't calculated, but taken as 0.1 eV. The transitions between bands are smeared by 0.1 eV, and their lifetimes, which would smooth peaks and dips, are left out.", "A reflectance is a flat surface's at normal incidence, and the colour is that of its mirror reflection in daylight. They and ε are means over polarisations. The film is free-standing and has that mean ε, and the sunlight is AM1.5G. The sphere is far smaller than the wavelength, and a value for a range is a mean over photon energy.", "The lowest plasmon is taken as the first energy at which ε₁ rises through zero with an ε₂ under 2, or under 5 if that zero is sharp. The strongest peak of energy loss can lie far higher. Over 8 eV ε₁ often grazes zero, so the plasmon can be many eV wide, and another zero could have counted. Its energy hasn't been tested against measurement."], "values": {"unscreened_plasma_energy_of_free_electrons_eV": 3.56, "least_unscreened_plasma_energy_over_polarisations_eV": 3.47, "polarisation_of_plasmon_and_onset": "none, as they are those of the mean ε", "lowest_plasmon_eV": 9.54, "interband_onset_eV": null, "reflectance_percent": {"450 nm": 53, "550 nm": 69, "633 nm": 74, "650 nm": 74}, "permittivity_at_633_nm": {"ε1": -8.7, "ε2": 5.1}, "interband_ε2": {"0.5 eV": 98, "0.75 eV": 32, "1 eV": 15, "1.25 eV": 13, "1.5 eV": 10, "2 eV": 4.7, "3 eV": 3.0, "5 eV": 2.9}, "plasmonic_quality_−ε1/ε2_at_633_nm": 1.7, "colour_CIELAB": {"L*": 87, "a*": -3, "b*": 13, "C*": 14}, "sunlight_absorbed_by_an_opaque_piece_percent": 28, "daylight_through_a_10_nm_film_percent": 59, "width_of_hyperbolic_range_eV": 0.0, "absorption_of_a_small_sphere_in_water_um2_per_um3": {"400 to 700 nm": 62, "700 to 1350 nm": 5.6}, "mean_interband_ε2_from_800_to_2500_nm": 26}, "structure": {"cell": {"a": 3.771, "c": 15.348}, "sites": [["Ca", "1a", 0, 0, 0], ["Ca", "2g", 0, 0, 0.3863], ["Ca", "2h", 0.5, 0.5, 0.191], ["Ga", "1d", 0.5, 0.5, 0.5]], "relaxed_in": "r²SCAN", "starting_structure": "a calculated one from the Alexandria database"}, "ground_state": {"method": "r²SCAN", "program": "dft", "energy_above_hull_meV_per_atom": 50, "magnetic_order": "none"}, "notes_on_the_results": {"notes": ["The free electrons' plasma energy is 3.56 eV (3.5 across c and 3.7 along c). The mean ε₁ first rises through zero at 4.42 eV, but with an ε₂ of 2.3 that is too damped to count as a plasmon. With such a loss a zero counts only if its width is under a fifth of its energy, and this one's width is 2.44 eV. The lowest zero that is sharp, or has little loss, is the plasmon at 9.54 eV. By axis, the lowest plasmons are: none under 8 eV (a zero at 5.36 eV is too damped) across c and 4.14 eV along c.", "Up to 8 eV, the mean ε₂ of the transitions between bands has local peaks of 3.5 at 3.4 eV and 3.7 at 5.5 eV. It is already over 1 at 0.3 eV, the lowest energy that is looked at, so no onset is given. A clear window, in which it stays under 1 just above the plasmon, is looked for only where the plasmon lies under 5 eV.", "Between 0.5 and 5 eV, a small sphere of it in water absorbs with its most prominent peak at 2.64 eV, where its cross-section for each volume is 107 μm² per μm³ and ε is −2.6 + 2.2i for the polarisation that absorbs most. The sphere's plasmon needs ε₁ near −3.5 and a small ε₂.", "From 4.15 eV to 5.35 eV, ε₁ is negative for one polarisation and positive for another. But to count as hyperbolic it has to be larger in size than ε₂ in both, and no such range is 0.05 eV wide. Within that stretch it comes nearest at 4.23 eV, where ε is −0.42 + 2.4i across c and 0.30 + 1.8i along c."]}, "run_times": {"this_property": ["r²SCAN single point with independent-particle optics (6 atoms, 256 k-points, 128-point k-mesh for the optics, 116 bands, k·p interpolation between the k-points): 65 s on 4 vCPUs (AMD EPYC)."]}}